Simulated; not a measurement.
{"formula": "Pb3Zn3(TeO6)(PO4)2", "space_group": "P321", "property": "dielectric response", "method": {"name": "r²SCAN perturbation theory, at 0 K", "program": "dft", "known_error": "In our tests of r²SCAN on salts of Pb or Bi, without spin–orbit coupling, the static permittivity was typically 17% from the measured one and up to 68% (12 crystals), and no electronic permittivity under 10 was compared with a measurement."}, "notes": ["The indices and the reflectance, at normal incidence, hold well below the gap and above the vibrations, and the polarisability is by Clausius and Mossotti's relation. A single permittivity is a mean over directions, and the single index and the reflectance follow from the mean electronic permittivity. The principal indices are listed lowest first, and the birefringence is their spread.", "Tensors have x along a and y in the plane of a and b, and a Born tensor is that of the atom at its site's listed position, with a row for each direction of the field. An element's sites are numbered in the structure's order.", "The listed frequencies are harmonic, at Γ and transverse, with each degenerate set given once. Stability away from Γ wasn't calculated.", "The static permittivity is for a cell that keeps its shape, so it leaves out any part from a piezoelectric strain.", "The remaining notes are on the crystal's structure and ground state.", "The gap in r²SCAN is typically 20 to 30% too narrow, by our tests.", "With spin–orbit coupling a gap in r²SCAN is usually too narrow, so it needn't be nearer the real one than the gap without."], "structure": {"cell": {"a": 8.402, "c": 5.195}, "sites": [["Pb", "3e", 0.4063, 0, 0], ["Zn", "3f", 0.7506, 0, 0.5], ["P", "2d", "1/3", "2/3", 0.4526], ["Te", "1a", 0, 0, 0], ["O", "2d", "1/3", "2/3", 0.7458], ["O", "6g", 0.0923, 0.2165, 0.7883], ["O", "6g", 0.2007, 0.7269, 0.3382]], "relaxed_in": "r²SCAN", "starting_structure": "a measured one from the Crystallography Open Database"}, "values": {"static_permittivity": 19.8, "electronic_permittivity": 3.71, "ionic_permittivity": 16.1, "refractive_index": 1.93, "principal_refractive_indices": [1.913, 1.932, 1.932], "birefringence": 0.019, "reflectance_below_the_gap": 0.1, "electronic_polarisability_Å3_per_formula_unit": 36.0, "static_permittivity_tensor": [[22.0, 0, 0], [0, 22.0, 0], [0, 0, 15.4]], "electronic_permittivity_tensor": [[3.73, 0, 0], [0, 3.73, 0], [0, 0, 3.66]], "born_charges_e": [{"site": "Pb", "mean": 3.17, "tensor": [[3.63, 0, 0], [0, 3.21, -0.24], [0, -0.17, 2.69]]}, {"site": "Zn", "mean": 2.3, "tensor": [[2.16, 0, 0], [0, 2.19, 0.09], [0, -0.05, 2.54]]}, {"site": "P", "mean": 3.55, "tensor": [[3.28, -0.04, 0], [0.04, 3.28, 0], [0, 0, 4.1]]}, {"site": "Te", "mean": 4.65, "tensor": [[4.95, 0, 0], [0, 4.95, 0], [0, 0, 4.06]]}, {"site": "O1", "mean": -1.98, "tensor": [[-1.57, 0.13, 0], [-0.13, -1.57, 0], [0, 0, -2.8]]}, {"site": "O2", "mean": -2.0, "tensor": [[-1.81, 0.51, 0.43], [0.31, -2.27, 0.25], [0.51, 0.14, -1.91]]}, {"site": "O3", "mean": -2.04, "tensor": [[-2.53, 0.39, -0.26], [0.25, -1.77, 0.16], [-0.23, 0.24, -1.81]]}], "infrared_active_frequencies_cm-1": [43, 48, 55, 79, 91, 92, 99, 118, 125, 140, 159, 162, 197, 206, 222, 244, 278, 324, 324, 422, 431, 477, 495, 526, 538, 572, 584, 630, 647, 704, 948, 982, 1002, 1049], "permittivity_that_each_adds": [5.31, 1.86, 0.03, 0.02, 0.38, 1.79, 0.47, 0.1, 0.29, 2.74, 0.02, 0.76, 0.13, 0.1, 0.04, 0.4, 0.15, 0.06, 0.0, 0.08, 0.02, 0.02, 0.19, 0.38, 0.05, 0.08, 0.13, 0.09, 0.07, 0.04, 0.0, 0.09, 0.08, 0.11], "other_optical_frequencies_cm-1": [85, 114, 163, 192, 279, 557, 596, 726, 949, 1063], "highest_polar_longitudinal_frequency_cm-1": 1101}, "measured": ["Measured on Pb3Zn3TeO6(PO4)2 (kuksite, Cmmm): refractive index 1.971 (at 589 nm, least principal value).", "Measured on Pb3Zn3TeO6(PO4)2 (kuksite, Cmmm): refractive index 1.981 (at 589 nm, greatest principal value)."], "ground_state": {"method": "r²SCAN", "program": "dft", "energy_above_hull_meV_per_atom": 0, "magnetic_order": "none"}, "notes_on_the_results": {"notes": ["Of the 16.1 that the ions add to the mean permittivity, 5.31 comes from the vibration at 43 cm⁻¹ (kinetic energy 78% Pb and 13% O), 2.74 from that at 140 cm⁻¹ (53% O, 27% Zn and 11% Te) and 1.86 from that at 48 cm⁻¹ (76% O and 14% Pb). The polar vibrations' mean frequency, weighted by what each adds and taken over inverse squares, is 62 cm⁻¹.", "The lowest optical vibration's kinetic energy is 78% Pb and 13% O, and the highest one's 57% O and 43% P."]}, "run_times": {"this_property": ["r²SCAN DFPT Γ-point phonons, permittivity and Born charges with their ground state (23 atoms, 36 k-points, further k-points of its own for the field's response): 66 s on 16 vCPUs (AMD EPYC)."]}}